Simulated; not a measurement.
{"formula": "K2MgB4N4H20", "space_group": "I4_1/a", "property": "spin–orbit splittings at the band edges", "method": {"name": "r²SCAN with spin–orbit coupling", "program": "dft", "known_error": "In our tests on 11 semiconductors with no atom heavier than tellurium, r²SCAN's split-off energies were typically 5% under the measured ones (in Carrier and Wei, arXiv:cond-mat/0403409), while its gaps are usually too narrow, and its spin splittings have had only one test against measurement (Sakano et al., arXiv:1205.3005)."}, "notes": ["The bands, and so the gap, were made self-consistent with spin–orbit coupling, with no atom moved.", "The crystal has an inversion, which with time reversal keeps every level twofold, so no band's spins are split.", "Coordinates of k are in the reciprocal axes of the conventional cell.", "The remaining notes are on the crystal's structure and ground state.", "The gap in r²SCAN is typically 20 to 30% too narrow, by our tests."], "structure": {"origin_choice": 2, "cell": {"a": 9.523, "c": 13.433}, "sites": [["K", "8c", 0, 0, 0], ["Mg", "4b", 0, 0.25, 0.625], ["B", "16f", 0.0217, -0.0092, 0.7545], ["N", "16f", 0.1114, 0.1211, 0.7217], ["H", "16f", -0.0072, 0.0906, 0.316], ["H", "16f", 0.076, 0.4257, 0.1765], ["H", "16f", 0.0717, 0.3872, 0.4669], ["H", "16f", 0.095, 0.4704, 0.7822], ["H", "16f", 0.1596, 0.4557, 0.5564]], "relaxed_in": "r²SCAN", "starting_structure": "a measured one from the Crystallography Open Database"}, "values": {"r²SCAN_gap_without_the_coupling_eV": 5.38, "r²SCAN_gap_with_the_coupling_eV": 5.37, "valence_top_at": "near k = (0.23, 0.06, 1)", "conduction_bottom_at": "Γ", "valence_spin_splitting_meV": 0, "valence_spin_splitting_coefficient_α_eV_Å": 0, "conduction_spin_splitting_meV": 0, "conduction_spin_splitting_coefficient_α_eV_Å": 0}, "ground_state": {"method": "r²SCAN", "program": "dft", "energy_above_hull_meV_per_atom": 34, "magnetic_order": "none"}, "notes_on_the_results": {"notes": ["Without the coupling, neither edge is a threefold level that lies clear of the other bands, so no split-off energy is given."]}, "run_times": {"this_property": ["r²SCAN+SOC single point with band energies (62 atoms, 16 k-points, with a search for the band edges over many further k-points): 25 s on 16 vCPUs (AMD EPYC)."]}}